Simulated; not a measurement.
{"step": "AlH(CH3)2* → AlH(CH3)* + CH3*", "covered_by": "Al*, 24 in the cell, or 17.2 a nm²", "face": "Al₃Ta(110)", "about": "Part of a network of reactions for the thermal atomic layer deposition of Al3Ta on itself. The slab was cut from the crystal at rev-vdW-DF2's lattice (a = 3.846, c = 8.550 Å), and is 8.1 Å thick, with its lowest 57% of atoms held and Al outermost. In rev-vdW-DF2 it had the lowest surface energy of 23 endings of 9 low-index faces that aren't polar, each in its smallest cell, at chemical potentials midway between those of the film's equilibria with its two neighbouring solids. In rev-vdW-DF2's tests of this slab with Cl, CO and an adatom, a finer k-mesh than the energies' moved an energy of adsorption by up to 0.01 eV (0.7%), a wider cell (where the site was the same) by 0.01 eV (0.6%), and more held layers by 0.04 eV (2.3%), where the percentages are of those energies' mean size.", "method": "Plane-wave PAW DFT in our DFT code. rev-vdW-DF2 made the structures and vibrations, from starts that learned potentials proposed, and r²SCAN+rVV10, optB88-vdW and RPBE are single points on those structures. optB88-vdW is close kin to rev-vdW-DF2, so their agreement shows little. RPBE has no dispersion, so it binds large fragments too weakly, to the slab and to each other. A star marks what is adsorbed. Energies are electronic, with no zero-point energy unless they say so. PET-MAD ran with D3 dispersion. The slab is Al66Ta18, with its lowest 48 atoms held, in a cell of 1.40 nm² by 27.5 Å, with a dipole correction. Its k-mesh is 2×2 shifted for structures and 3×3 for energies, which are extrapolated from a Gaussian smearing of 0.2 eV. Each energy had a search for lower electronic states. rev-vdW-DF2's also tested for a magnet, and the other methods have spin only where it found one. In a bond or a structure the slab's atoms are marked (s) and the layer's (l), and z is from the slab's highest atom under the layer alone. Atoms count as bonded within 1.22 times the sum of their covalent radii plus 0.1 Å, and hollows of different stacking aren't told apart. Wavenumbers are with the slab held still, so by the reduced mass the stretch of a bond to one of its atoms is too low, by up to about half where that atom is much the lighter. The layer is held still too, so the stretch of a heavy atom's bond to one of its light atoms can be several times too low. The layer serves as the surface. Its atoms stay near their places in the lowest arrangement found in which all touch the slab, and none of the slab's moves by over about 1.8 Å. Each energy is taken against that layer alone. Whatever the equation names is added to the whole layer. Whether such a layer would form, or last at a process's temperature, isn't tested here. Each reactant and product is at its lowest found, in a cell of its own with the whole layer.", "the_layer_alone_in_rev-vdW-DF2": {"copies_by_their_bonds": {"Al to 1 Al": 12, "Al to 5 Al": 6, "Al to 4 Al and 1 Ta": 6}, "contacts_of_bonding_length_between_copies": {"Al–Al": 72}}, "search": "The learned potential PET-MAD began 18 scans and 40 guesses with the bonds half made, and refined the lowest. DFT tried 3 of its lowest paths, and a lower one may exist. Moves between sites are taken to be faster than the step.", "known_errors": ["Against 15 barriers of small molecules on Ru, Rh, Ir and NiAl, derived from measurements (three are those of functionals that match molecular beams, one of them RPBE), the mean absolute error was 0.41 eV (46% of the mean size) in rev-vdW-DF2, 0.50 (55%) in r²SCAN+rVV10, 0.35 (39%) in optB88-vdW and 0.16 (18%) in RPBE. On average rev-vdW-DF2 put the 7 from the gas 0.56 eV (77%) too low, the 5 splittings on the surface 0.29 eV (31%) too low and the 3 recombinations 0.28 eV (22%) too high. In rev-vdW-DF2, 29 differences between them of over 0.2 eV (0.87 on average) were 58% off, and 86% had the right sign. So rev-vdW-DF2 missed our pass mark (0.2 eV and 25%, with differences under 50% off and 85% right in sign). RPBE met it. Trends between faces are barely tested. No measured case had a halogen, a precursor or a large ligand, or was on Mo or a silicide.", "In all 26 whole reactions that were checked against tabulated enthalpies (of metal halides, carbonyls and RuO₄), all four methods put the way from the gaseous precursor to the film too far uphill, by a mean 1.6 to 1.9 eV a molecule (47% to 57% of the mean size). Their spread doesn't show this error, and how it's shared among the steps is unknown.", "That check is of clean faces. Among spectators only two values were checked, water's binding among O on Ru and CO's barrier to burning among O on Rh (with 0.44 of a layer, against the measured 0.5), and the mean absolute error was 0.18 eV (20% of the mean size) in rev-vdW-DF2, 0.33 (37%) in r²SCAN+rVV10, 0.18 (21%) in optB88-vdW and 0.27 (30%) in RPBE. These are too few for a pass.", "A lower arrangement may exist. A fragment that is no step's reactant has seldom had such a start.", "Of 161 random states and tops on covered faces, a search twice as long from another seed found one lower by over 0.1 eV for 29 (18%), by 1.12 eV at most, and only a higher one for 25. It found one for 1 of the 2 that had none.", "In 14 random cases with no spin in the narrower cells, VASP's r²SCAN+rVV10 gave the saddles' heights over their two ends within 0.008 eV of this program's on average (1.0% of their mean size), and 0.04 eV at worst."], "outcome": "The top is a saddle that was converged on DFT's forces, with a negative curvature along its mode. DFT relaxations from its two sides gave the structures before and after it. Those could stop at 0.05 eV/Å, so either may be a shelf and no true minimum.", "top_above_the_reactants_eV": {"covered": {"rev-vdW-DF2": 0.39, "r²SCAN+rVV10": 0.36, "optB88-vdW": 0.47, "RPBE": 0.46, "range": "0.11 eV, 26% of their mean size (0.11 eV without RPBE)"}, "clean": {"r²SCAN+rVV10": 0.54, "optB88-vdW": 0.53, "RPBE": 0.49}}, "top_above_the_free_molecule_eV": {"covered": {"rev-vdW-DF2": -0.76, "r²SCAN+rVV10": -0.89, "optB88-vdW": -0.74, "RPBE": -0.13, "range": "0.76 eV, 121% of their mean size (0.15 eV without RPBE)", "signs": "agree"}, "clean": {"r²SCAN+rVV10": -1.41, "optB88-vdW": -1.12, "RPBE": -0.52}}, "top_above_the_products_eV": {"covered": {"rev-vdW-DF2": 0.19, "r²SCAN+rVV10": 0.04, "optB88-vdW": 0.26, "RPBE": 0.27, "range": "0.23 eV, 121% of their mean size (0.22 eV without RPBE)"}, "clean": {"r²SCAN+rVV10": 0.13, "optB88-vdW": 0.26, "RPBE": 0.34}}, "reaction_energy_eV": {"covered": {"rev-vdW-DF2": 0.19, "r²SCAN+rVV10": 0.32, "optB88-vdW": 0.21, "RPBE": 0.19, "range": "0.13 eV, 57% of their mean size (0.13 eV without RPBE)", "signs": "agree"}, "clean": {"rev-vdW-DF2": 0.29, "r²SCAN+rVV10": 0.41, "optB88-vdW": 0.27, "RPBE": 0.15}}, "rise_of_the_top_from_the_clean_face_eV": {"r²SCAN+rVV10": 0.52, "optB88-vdW": 0.38, "RPBE": 0.39, "signs": "agree"}, "rates": {"about": "By transition-state theory, at kT/h over the highest in free energy of the top and the two sides, with no tunnelling, diffusion or count of equivalent paths. Where two fragments meet, a constant is per site, and is to be multiplied by both coverages. The adsorbate's atoms vibrate harmonically on a rigid slab, with imaginary modes and those under 50 cm⁻¹ raised to that, which understates the entropy of what is loosely bound. They leave out the layer's own vibrations and the entropy of its arrangements.", "°C": [200, 300, 400], "forward": {"rev-vdW-DF2_zero_point_change_to_the_top_eV": -0.02, "rev-vdW-DF2_prefactor_over_the_top_at_300_°C_per_s": "8.2e+11", "log10_rate_constant_per_s": {"rev-vdW-DF2": [8.1, 8.7, 9.2], "r²SCAN+rVV10": [8.3, 9.0, 9.4], "optB88-vdW": [7.2, 8.0, 8.6], "RPBE": [7.3, 8.1, 8.7], "range": [1.1, 1.0, 0.8], "range_without_RPBE": [1.1, 1.0, 0.8]}}, "backward": {"rev-vdW-DF2_zero_point_change_to_the_top_eV": 0.0, "rev-vdW-DF2_prefactor_over_the_top_at_300_°C_per_s": "1.3e+12", "log10_rate_constant_per_s": {"rev-vdW-DF2": [10.1, 10.4, 10.7], "r²SCAN+rVV10": [11.7, 11.8, 11.8], "optB88-vdW": [9.3, 9.8, 10.1], "RPBE": [9.3, 9.8, 10.1], "range": [2.4, 2.0, 1.7], "range_without_RPBE": [2.4, 2.0, 1.7]}}, "from_the_gas": {"about": "Of an ideal gas that is trapped at every collision, and then either leaves or takes this step, on 15 sites a nm².", "collisions_per_site_and_s_at_10_Pa": [11000.0, 9600.0, 8900.0], "log10_chance_per_collision": {"rev-vdW-DF2": [0.0, 0.0, -0.2], "r²SCAN+rVV10": [0.0, 0.0, 0.0], "optB88-vdW": [0.0, 0.0, -0.2], "RPBE": [-4.3, -4.4, -4.4], "range": [4.3, 4.4, 4.4], "range_without_RPBE": [0.0, 0.0, 0.2]}}}, "in_rev-vdW-DF2": {"apart": {"AlH(CH3)2*": "Al to 2 Al; H to 1 Al", "AlH(CH3)*": "Al to 5 Al; H to 1 Al", "CH3*": "C to 1 Al"}, "along_the_path": {"before": {"eV_against_the_top_on_the_structures_mesh": -0.02, "parting_Al1–C2_Å": 2.17, "bonded": "Al to 4 Al; C to 1 Al; H to 1 Al"}, "top": {"eV_against_the_top_on_the_structures_mesh": 0.0, "parting_Al1–C2_Å": 2.49, "bonded": "Al to 5 Al; C to 1 Al; H to 1 Al"}, "after": {"eV_against_the_top_on_the_structures_mesh": -0.16, "parting_Al1–C2_Å": 3.51, "bonded": "Al to 4 Al; C to 1 Al; H to 1 Al"}}, "at_the_top": {"bonds_to_the_slab_Å": {"Al1–Al(l)": [2.77, 2.79, 2.8, 2.84, 3.03], "C2–Al(l)": [2.08], "H10–Al(l)": [1.8]}, "own_bonds_Å": {"Al1–C2": 2.49, "Al1–C6": 1.98, "Al1–H10": 1.75}, "bader_charge_e": -0.9, "bader_charges_e": {"Al1": 1.43, "C2": -0.82, "C6": -0.7}, "work_function_eV": {"the_layer_alone": 4.35, "with_it": 4.22}, "wavenumbers_cm-1": "93i 53 88 98 110 157 167 191 211 397 517 590 605 630 648 661 1131 1171 1189 1235 1376 1385 1392 1403 2888 2928 2940 3002 3005 3009", "structure_Å": "Al1 0.00 0.00 4.34; C2 -1.48 -1.85 5.09; H3 -1.56 -2.95 5.19; H4 -2.43 -1.42 5.45; H5 -0.69 -1.60 5.82; C6 1.16 0.35 5.90; H7 0.93 1.34 6.32; H8 2.22 0.35 5.61; H9 1.02 -0.40 6.70; H10 -1.45 0.96 4.50; Al(l) 1.27 2.25 2.76; Al(l) -1.48 -1.93 3.02; Al(l) -1.47 1.99 3.03; Al(l) 1.37 -1.92 2.75; Al(l) -0.07 0.11 1.55"}}, "notes_on_the_results": {"doubts": ["CH3* moves an atom of the slab or the layer by 0.88 Å, so it doesn't simply lie on the face as that was cut."]}, "run_times": ["a search for a fragment's layers with the learned potential PET-MAD (114 atoms): 2,377 s on 16 vCPUs (AMD EPYC).", "anneals by molecular dynamics, and relaxations with a learned potential, and not DFT (108 atoms): 143 s on one shared H100.", "relaxations with a learned potential, and not DFT (108 atoms): 1 s on one shared H100.", "rev-vdW-DF2 relaxation of a slab in our DFT code, 2 runs (108 atoms): 69 to 84 s each on 16 vCPUs (AMD EPYC, Intel Xeon).", "rev-vdW-DF2 single point on a slab in our DFT code, with a search for lower electronic states, 4 runs (108 to 118 atoms): 64 to 701 s each on 16 vCPUs (AMD EPYC, Intel Xeon).", "a search for a fragment's poses with the learned potential PET-MAD (118 atoms): 846 s on 16 vCPUs (AMD EPYC).", "a search for a step's saddles with the learned potential PET-MAD (118 atoms): 888 s on 16 vCPUs (AMD EPYC).", "rev-vdW-DF2 search for a saddle and its ends in our DFT code, with the learned potential PET-MAD choosing the steps (118 atoms): 837 s on 16 vCPUs (AMD EPYC).", "r²SCAN+rVV10 single point on a slab in our DFT code, with a search for lower electronic states, 2 runs (108 to 118 atoms): 146 to 198 s each on 16 vCPUs (AMD EPYC).", "optB88-vdW single point on a slab in our DFT code, with a search for lower electronic states, 2 runs (108 to 118 atoms): 74 to 105 s each on 16 vCPUs (Intel Xeon).", "RPBE single point on a slab in our DFT code, with a search for lower electronic states, 2 runs (108 to 118 atoms): 58 to 95 s each on 16 vCPUs (AMD EPYC, Intel Xeon).", "rev-vdW-DF2 force constants of an adsorbate by finite differences in our DFT code, 2 runs (118 atoms): 739 to 1,308 s each on 16 vCPUs (AMD EPYC, Intel Xeon)."]}